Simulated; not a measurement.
{"formula": "ReTeS", "space_group": "F-43m", "property": "second-order optical susceptibility", "method": {"name": "r²SCAN perturbation theory to third order, for the electrons at low frequency with the ions held", "program": "The DFT code, with our own scripts for the figures over directions", "known_error": "The error of these figures isn't known, since our tests against measurement counted no such run."}, "notes": ["The response has local fields but no excitons, and keeps r²SCAN's own gap, which is about 0.2 eV on its k-mesh, though a mesh can miss the band edges.", "A direction in square brackets is a lattice vector's.", "If spin–orbit coupling, which this response leaves out, makes the real gap narrower than r²SCAN's is without it, the electrons' response is probably larger, and if it closes or inverts the gap these values don't hold.", "The remaining notes are on the crystal's structure and ground state.", "With spin–orbit coupling a gap in r²SCAN is usually too narrow, so it needn't be nearer the real one than the gap without."], "caution": "Some of these results are doubtful; see the notes after them.", "values": {"powder_d_pm_per_V": null, "largest_d_with_pump_and_harmonic_polarised_alike_pm_per_V": null}, "structure": {"cell": {"a": 10.136}, "sites": [["Re", "16e", 0.0973, 0.0973, 0.0973], ["Te", "16e", 0.3723, 0.3723, 0.3723], ["S", "16e", 0.8716, 0.8716, 0.8716]], "relaxed_in": "r²SCAN", "starting_structure": "a measured one from the Crystallography Open Database"}, "ground_state": {"method": "r²SCAN", "program": "dft", "energy_above_hull_meV_per_atom": 0, "magnetic_order": "none"}, "notes_on_the_results": {"notes": ["This run failed a check, so its figures are only in these notes, as calculated, and aren't given as values. In r²SCAN the gap is only 0.24 eV, under our limit of 0.3 eV, below which a response of third order may be far off.", "d = χ⁽²⁾/2 in pm/V, with x, y and z along a, b and c: d₁₄ = −180, and symmetry gives the rest.", "Kurtz and Perry's root mean square over orientations, as for a powder, is 153 pm/V. With the pump and its harmonic polarised alike, d reaches 208 pm/V, along [111].", "The electrons' refractive index at low frequency is 3.912. Miller's ratio, the powder's d over the cube of the mean susceptibility of 14.3, is 0.052 pm/V. The run bounds its own numerical error at 2.09 pm/V in an entry of d.", "The remaining notes are on the crystal's structure and ground state.", "In r²SCAN, a gap as narrow as this crystal's is often half the real one, or less."]}, "run_times": {"this_property": ["r²SCAN DFPT Raman tensors and χ⁽²⁾ with their ground state (12 atoms, 4×4×4 k-mesh, 6×6×6 k-mesh for the density and further k-points of its own for the field's response): 3.5 min on 16 vCPUs (Intel Xeon)."]}}